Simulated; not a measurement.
{"formula": "BaBiBS4", "space_group": "C2/m", "property": "point defect", "of": {"defect": "Ba on Bi's site"}, "method": {"name": "r²SCAN supercell at one k-point, searched from several starting structures in PBEsol, corrected for its size, and set against HSE06's band edges", "program": "VASP 6.6.1, with our DFT code for the band edges and the permittivity, and pydefect 0.10.1 for the correction", "known_error": "This sort of defect wasn't checked systematically, but donors' levels deeper than 0.1 eV were 0.4 eV from measured ones on average, and anion vacancies' 0.6 eV; formation energies were 0.5 eV off for Schottky and Frenkel pairs, nearly all in halides, and a like calculation of neutral oxygen vacancies was 0.8 eV off."}, "notes": ["This Ba has no valence electron left to give once the defect's charge is −1, so at +1 the further holes are on the host's atoms. Only the nearest neighbours are listed, so longer bonds may be left out. In such a compound of Bi, HSE06's gap may be too wide as well as too narrow, and the levels' depths err with it. The edges' error also passes into the formation energies of charged states, and of those with a shallow or localised carrier.", "The remaining notes are on the crystal's structure and ground state.", "Without spin–orbit coupling, the gap in r²SCAN of a compound of Pb, Bi or Po can be far wider than the real one, as it is in PbTe and Bi₂Te₃.", "With spin–orbit coupling a gap in r²SCAN is usually too narrow, so it needn't be nearer the real one than the gap without."], "caution": "Some of these results are doubtful; see the notes after them.", "values": {"host_band_gap_eV": 2.79, "stable_charges": [1, -1], "transition_levels": [{"charges": "+1/-1", "above_valence_band_eV": 0.93, "below_conduction_band_eV": 1.85}], "formation_energy_with_fermi_level_at_valence_band_top_eV": {"+1": -0.25, "-1": 1.61}, "formation_energy_with_fermi_level_in_mid_gap_eV": 0.22, "growth_for_these_energies": {"favours_the_defect": "most", "chemical_potentials_from_elements_at_0_K_eV": {"Ba": -5.11, "Bi": -1.12}, "in_equilibrium_with": ["solid BaBi₂S₄ from the Materials Project", "solid Ba₂BS₆", "solid Ba₇B₄S₁₃ from the Materials Project"]}, "opposite_growth": {"chemical_potentials_from_elements_at_0_K_eV": {"Ba": -4.6, "Bi": 0.0}, "in_equilibrium_with": ["elemental Bi", "solid BaB₂S₄ from the Materials Project", "solid Bi₂S₃ from the Materials Project"], "adds_to_formation_energy_eV": 0.61}}, "structure": {"cell": {"a": 15.173, "b": 6.269, "c": 7.676, "beta": 101.29}, "sites": [["Ba", "4i", 0.1805, 0, 0.1905], ["Bi", "4i", 0.4515, 0, 0.2419], ["B", "4i", 0.1041, 0, 0.656], ["S", "4i", 0.0348, 0, 0.82], ["S", "4i", 0.3397, 0, 0.9546], ["S", "8j", 0.1395, 0.2477, 0.5708]], "relaxed_in": "r²SCAN", "starting_structure": "a measured one from the Crystallography Open Database"}, "ground_state": {"method": "r²SCAN", "program": "our DFT code", "energy_above_hull_meV_per_atom": 0, "magnetic_order": "none"}, "notes_on_the_results": {"notes": ["Charges from +1 to −1 were calculated, in a supercell of 56 atoms whose images lie 9.9 Å apart. There, at one mean-value k-point, away from Γ, VASP relaxed ten defect structures with PBEsol, and then, with r²SCAN, the best at each charge that the defect held. A relaxation stops, often at its first step in the second functional, once it is predicted to gain under 4 meV more in the first or 8 meV in the second, and that gain is counted. One that runs out of steps may have up to 50 meV left. The size correction (after Kumagai and Oba) uses a static permittivity taken as 8 to over 200 by axis. In our DFT code's perturbation theory with r²SCAN a polar vibration is too near zero in frequency to fix the permittivity, and that vibration is taken as real and very soft.", "Aligned by the mean electrostatic potential, HSE06's valence-band top lies 0.34 eV below r²SCAN's, and its conduction-band bottom 0.11 eV above r²SCAN's, whose gap is 2.34 eV with the supercell's settings. These values leave out spin–orbit coupling, which narrows the ground state's gap by 0.31 eV. Unless it is said below, a deep level stays put while those edges move, so its depth changes by that edge's shift.", "The level (+1/−1) takes more than one electron at once (negative U), and there the charge 0 lies 0.14 eV higher with its hole self-trapped (and its self-interaction taken out).", "At a charge of −1, it has 8 S at 3.05 to 3.36 Å and 2 B at 3.54 Å, where Bi had 5 S at 2.51 to 3.18 Å and 2 B at 3.38 Å, and lies 0.5 Å off the site. At a charge of +1, it has 8 S at 3.04 to 3.58 Å and 1 B at 3.62 Å, where Bi had 5 S at 2.51 to 3.18 Å and 1 B at 3.38 Å, and lies 0.7 Å off the site, and 2 S atoms have moved 1.0 to 1.3 Å off their sites, and two S have formed a bond of 2.08 Å.", "The following capture's numbers are only for information, and aren't settled, since one of its two states is never stable. At a charge of 0 the defect can capture an electron from the conduction-band bottom, which frees 1.99 eV. The atoms then move, by 6.7 amu^½ Å in mass-weighted distance, and give 0.82 eV to phonons, so the emission peaks at 1.17 eV. Of that relaxation, 0.36 eV is the correction for the cell's size, mostly for the ions' polarisation beyond it. The motion and its forces are only those within the cell. By the forces that set off that motion, the phonons' mean energy is 37 meV, and so the Huang–Rhys factor is 22. That makes the band 0.41 eV wide at half its height in the cold, and 0.52 eV at 300 K. The two states' parabolas cross 0.42 eV up, which is the classical barrier to capture without light. Any error in HSE06's gap passes into these energies. This capture is at the level (0/−1), 0.80 eV above the valence-band top and 1.99 eV below the conduction-band bottom. That isn't among the levels above, since the state at a charge of 0 misses being stable by 0.14 eV where it comes nearest. In that state the hole traps itself. 29% of its orbital is on one S, with 55% in all on three more S, up to 6.3 Å away. The first S's bond to B, of 1.78 Å, lengthens by 0.01 Å, its bond to Bi, of 3.00 Å, lengthens by 0.22 Å, and its 2 bonds to Ba, of 3.22 to 3.28 Å, lengthen by 0.05 Å.", "At a charge of −1 at least one starting structure didn't settle, or rearranged the whole cell, and is left out.", "With the Fermi level at the valence-band top, the formation energy is 0.82 eV at a charge of 0. By these runs that charge is never stable.", "With the Fermi level less than 0.25 eV above the valence-band top, or less than 1.17 eV below the conduction-band bottom, its energy is below zero, so it would form until it had pushed the Fermi level back."]}, "run_times": {"this_property": ["Our DFT code, r²SCAN single point (14 atoms, 30 k-points): 9 s on 4 vCPUs (AMD EPYC).", "Our DFT code, HSE06 single point with band energies (14 atoms, 30 k-points, bands at 5 k-points): 3.0 min on 16 vCPUs (AMD EPYC).", "Our DFT code, r²SCAN single point with band energies (14 atoms, 64 k-points, bands at 4 k-points): 15 s on 4 vCPUs (AMD EPYC).", "Our DFT code, r²SCAN DFPT Γ-point phonons, permittivity and Born charges with their ground state (14 atoms, 48 k-points, further k-points of its own for the field's response): 59 s on 16 vCPUs (AMD EPYC).", "Our DFT code, r²SCAN DFPT Γ-point phonons with their ground state (14 atoms, 192 k-points): 82 s on 16 vCPUs (AMD EPYC).", "pydefect, finite-size charge corrections, 18 runs: 3 to 7 s each on 4 vCPUs (AMD EPYC), summing to 80 s.", "Its runs, timed or not, include those on the perfect crystal, and any on an element, but not those behind its hull of competing phases."]}}